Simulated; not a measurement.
{"formula": "C10H12N4O2SZn", "space_group": "P-1", "property": "effective masses", "method": {"name": "r²SCAN+rVV10 without spin–orbit coupling or phonons, as the bare bands' conductivity masses, averaged over each edge's carriers at 300 K", "program": "The DFT code and BoltzTraP2 26.3.1"}, "notes": ["A carrier's mass is the harmonic mean over directions.", "The distance to the next band is the least at one k-point, among the states within 0.1 eV of the edge.", "A density-of-states mass gives the effective density of states at 300 K, and can lie under the conductivity mass where a band isn't parabolic.", "Coordinates of k are in the reciprocal axes of the conventional cell.", "The remaining notes are on the crystal's structure and ground state.", "In a crystal of molecules, the gap in r²SCAN+rVV10 was typically 35 to 45% narrower than by G₀W₀ in our tests."], "structure": {"cell": {"a": 7.104, "b": 8.294, "c": 10.425, "alpha": 77.42, "beta": 90.4, "gamma": 73.48}, "sites": [["Zn", "2i", -0.0078, 0.0653, 0.1521], ["C", "2i", 0.0288, 0.7209, 0.4979], ["C", "2i", 0.0663, 0.7916, 0.612], ["C", "2i", 0.0857, 0.249, 0.8947], ["C", "2i", 0.1507, 0.4037, 0.833], ["C", "2i", 0.2629, 0.7368, 0.6807], ["C", "2i", 0.3825, 0.9611, 0.3144], ["C", "2i", 0.3841, 0.3783, 0.1696], ["C", "2i", 0.3928, 0.4169, 0.2922], ["C", "2i", 0.4303, 0.6427, 0.6311], ["C", "2i", 0.4452, 0.7226, 0.8705], ["O", "2i", 0.0168, 0.7444, 0.0076], ["O", "2i", 0.1395, 0.12, 0.8427], ["N", "2i", 0.0697, 0.106, 0.3361], ["N", "2i", 0.2745, 0.7769, 0.7984], ["N", "2i", 0.2564, 0.0498, 0.3877], ["N", "2i", 0.4279, 0.0958, 0.64], ["H", "2i", 0.0499, 0.8002, 0.4036], ["H", "2i", 0.0974, 0.5097, 0.8819], ["H", "2i", 0.1224, 0.285, 0.505], ["H", "2i", 0.0989, 0.4457, 0.7288], ["H", "2i", 0.1284, 0.591, 0.5071], ["H", "2i", 0.3117, 0.3649, 0.8365], ["H", "2i", 0.2493, 0.4242, 0.1066], ["H", "2i", 0.2622, 0.4939, 0.3275], ["H", "2i", 0.326, 0.1266, 0.7057], ["H", "2i", 0.3834, 0.0646, 0.5575], ["H", "2i", 0.4215, 0.6186, 0.5336], ["H", "2i", 0.4439, 0.7613, 0.9635], ["S", "2i", 0.3262, 0.9112, 0.1689]], "relaxed_in": "r²SCAN+rVV10", "starting_structure": "a measured one from the Crystallography Open Database"}, "values": {"electron_mass_mₑ": 6.4, "electron_masses_by_direction_mₑ": {"at 15° from [1−10]": 3.0, "at 15° from [111]": 11, "at 17° from [10−1]": 19}, "electron_density_of_states_mass_mₑ": 5.3, "effective_density_of_conduction_states_at_300_K_per_cm3": 3.1e+20, "conduction_bottom_at": "zone-boundary point k = (0.5, 0, −0.5)", "distance_to_the_next_conduction_band_eV": 0.22, "hole_mass_mₑ": 12, "hole_masses_by_direction_mₑ": {"at 6° from a": 6.0, "at 12° from the normal to the ab plane": 17, "at 16° from b": 43}, "hole_density_of_states_mass_mₑ": 9.6, "effective_density_of_valence_states_at_300_K_per_cm3": 7.5e+20, "valence_top_at": "near k = (0.56, 0.39, 0.16)", "distance_to_the_next_valence_band_eV": 0.07}, "ground_state": {"method": "r²SCAN+rVV10", "program": "dft", "energy_above_hull_meV_per_atom": 199, "magnetic_order": "none"}, "notes_on_the_results": {"notes": ["The remaining notes are on the crystal's structure and ground state.", "Its volume ends 6% smaller than in the measured structure from which it began. The calculation leaves out thermal and zero-point expansion."], "on_the_method": {"known_error": "We have no test on crystals of molecules or on bands as narrow as its electrons' and holes', whose masses depend strongly on the functional, and whose real carriers often hop as small polarons."}}, "run_times": {"this_property": ["r²SCAN+rVV10 single point with band energies, 5 runs (60 atoms, 18 k-points): from 8 s (bands at 1 k-point) to 92 s (bands at 320 k-points) on 16 vCPUs, summing to 4.6 min.", "BoltzTraP2, band interpolation and Boltzmann transport (60 atoms, 6 bands, 306 irreducible k-points): 3 s on 4 vCPUs (Intel Xeon).", "Together these used 74 vCPU-minutes."]}}